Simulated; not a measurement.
{"formula": "NbMnRuRh", "space_group": "F-43m", "property": "Mössbauer parameters", "of": {"nucleus": "99Ru"}, "method": {"name": "r²SCAN", "program": "dft", "known_error": "In our tests its isomer shifts missed 11 measured ones by 0.06 mm/s on average, of a range of 1.9."}, "notes": ["The parameters are for atoms at rest. Velocities are for the γ ray of 89.4 keV.", "The hyperfine field rests on the calculated magnetic order, leaves out its orbital and dipolar parts, which can be as large, and isn't given as a value. In our tests on two oxides, with parallel spins, it was 0.9 and 2.9 times the measured one.", "The isomer shift is against Ru metal, from the density at the nucleus by a straight line that is fitted to the measured shifts of 11 sites. Four of those are complex ions, which we calculated in salts of our own choice.", "The remaining notes are on the crystal's structure and ground state.", "r²SCAN can give a metal moments that are too large, or that the real one lacks, and can choose the wrong order."], "structure": {"cell": {"a": 6.206}, "sites": [["Nb", "4a", 0, 0, 0], ["Mn", "4b", 0.5, 0.5, 0.5], ["Ru", "4c", 0.25, 0.25, 0.25], ["Rh", "4d", 0.75, 0.75, 0.75]], "relaxed_in": "r²SCAN", "starting_structure": "a calculated one from the Alexandria database"}, "values": {"sites": {"Ru": {"isomer_shift_mm_per_s": -0.17, "quadrupole_coupling_mm_per_s": 0, "contact_hyperfine_field_T": null}}}, "ground_state": {"method": "r²SCAN", "program": "dft", "energy_above_hull_meV_per_atom": 0, "magnetic_order": "ferromagnetic"}, "notes_on_the_results": {"notes": ["At Ru the calculation gives a contact hyperfine field of −28.5 T, counted as positive along the crystal's net spin moment.", "By Löwdin's projections, Ru's d orbitals hold 7.48 electrons. These counts move charge from anions to cations, so they compare only between sites with like neighbours, and to about 0.03 electron."]}, "run_times": {"this_property": ["r²SCAN single point with electric field gradients (4 atoms, 26×26×26 k-mesh, spin-polarised): 37 s on 16 vCPUs (AMD EPYC).", "r²SCAN single point with electric field gradients (4 atoms, 19×19×19 k-mesh, spin-polarised): 2.1 min on 4 vCPUs (Intel Xeon).", "r²SCAN single point (4 atoms, 15×15×15 k-mesh, spin-polarised): 89 s on 4 vCPUs (Intel Xeon).", "Together these used 24 vCPU-minutes."]}}